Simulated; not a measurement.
{"formula": "LiFeSe4O10", "space_group": "Pnc2", "property": "piezoelectric response", "method": {"name": "r²SCAN+U (U = 2.5 eV on Fe), from the Berry phases and stresses of strained cells, the Born charges and the vibrations at Γ, at 0 K, with those charges from Berry phases, and with the electronic permittivity in HSE06, in its magnetic order", "program": "dft", "known_error": "In our tests of r²SCAN on three crystals like wurtzite, d₃₃ was 2 to 20% from the measured one, and a soft crystal's coefficients, or those whose electrons' and atoms' parts largely cancel, can be much further off; none of those tests was on a magnet."}, "notes": ["Perturbation theory here doesn't take r²SCAN with spin, so the electronic permittivity, on which k² and g rest in part, is HSE06's. In our tests HSE06's electronic permittivity was 5% below the measured one in MnO, and 7 to 25% below PBEsol+U's in four oxides.", "The coefficients are the independent ones of one domain, in Voigt's notation, with x along a and y in the plane of a and b. e is for a held strain, and d for a free crystal. Both change sign in the inverted crystal.", "The remaining notes are on the crystal's structure and ground state.", "In our tests on oxides, the gap in r²SCAN with a U missed measured ones by 0.5 eV on average, and was about as often too wide as too narrow.", "r²SCAN+U can choose the wrong magnetic order, or give one to a crystal that really has none."], "caution": "Some of these results are doubtful; see the notes after them.", "structure": {"cell": {"a": 5.992, "b": 6.807, "c": 10.336}, "sites": [["Li", "2a", 0, 0, 0], ["Fe", "2b", 0.5, 0, 0.1233], ["Se", "4c", 0.2213, 0.1305, 0.7233], ["Se", "4c", 0.2767, 0.6354, 0.913], ["O", "2a", 0, 0, 0.633], ["O", "2b", 0.5, 0, 0.4944], ["O", "4c", 0.0875, 0.2017, 0.8546], ["O", "4c", 0.2213, 0.1638, 0.1287], ["O", "4c", 0.3134, 0.6506, 0.4923], ["O", "4c", 0.398, 0.6844, 0.7691]], "relaxed_in": "r²SCAN+U (U = 2.5 eV on Fe)", "starting_structure": "a calculated one from the Materials Project"}, "values": {"largest_longitudinal_e_C_per_m2": 0.1, "largest_longitudinal_d_pC_per_N": 1.1, "largest_shear_d_pC_per_N": 2.0, "size_of_hydrostatic_d_pC_per_N": 2.6, "largest_longitudinal_g_mV_m_per_N": 10.9, "largest_thickness_coupling_k2_percent": 0.1, "largest_shear_thickness_coupling_k2_percent": 0.1, "largest_clamped_film_e31f_C_per_m2": 0.16, "largest_harvesting_figure_GPa": 0.27, "e_C_per_m2": {"e15": 0.01, "e24": -0.01, "e31": 0.18, "e32": 0.14, "e33": 0.07}, "d_pC_per_N": {"d15": 0.5, "d24": -0.3, "d31": 2.3, "d32": 0.4, "d33": -0.1}, "elastic_constants_GPa": {"C11": 70.8, "C12": 43.8, "C13": 32.8, "C22": 112, "C23": 36.0, "C33": 125, "C44": 35.3, "C55": 30.1, "C66": 48.4}}, "ground_state": {"method": "r²SCAN+U", "program": "dft", "energy_above_hull_meV_per_atom": 3, "magnetic_order": "antiferromagnetic"}, "notes_on_the_results": {"notes": ["The longitudinal e is largest in size along (x, y, z) = (0.69, 0.00, 0.72), at +0.10 C/m². Of that, +0.11 comes from the electrons with the atoms held, and −0.01 from the atoms' shifts.", "A plate's most nearly longitudinal thickness vibration has a coupling k² of up to 0.1%, with the plate's normal along (x, y, z) = (0.78, 0.00, 0.63). Along it, the static permittivity with the cell held is 10.9, and the stiffness against stretching is 90 GPa. A shear thickness vibration's k² is up to 0.1%, with the normal along (x, y, z) = (0.60, 0.00, 0.80). Its motion is along (x, y, z) = (0.89, 0.00, −0.45), with an e of 0.06 C/m² in size and a stiffness at zero field of 29.8 GPa. The static permittivity along that normal is 10.7.", "In a film that its substrate holds in the plane, the transverse coefficient e₃₁,f, which is the charge on its faces for a stretch in the plane, is up to 0.16 C/m² in size, with the film's normal along c. With that normal, e₃₁,f is +0.16 C/m² for a stretch along (x, y, z) = (1.00, 0.00, 0.00), against +0.12 for one across that. Of the +0.16, +0.05 comes from the electrons with the atoms held, and +0.11 from the atoms' shifts, to which the vibration at 283 cm⁻¹ (68% Li and 21% O, by kinetic energy) gives +0.23. The harvesting figure e₃₁,f²/ε is up to 0.27 GPa, with the normal along c, where the film's relative permittivity is 10.5.", "In size, the largest longitudinal d is 1.1 pC/N, along (x, y, z) = (0.83, 0.00, 0.56). The largest voltage coefficient g of a plate with electrodes on its faces, which is d over the free crystal's permittivity, both along its normal, is 10.9 mV m/N, along (x, y, z) = (0.82, 0.00, 0.57). The largest shear coefficient of any cut is 2.0 pC/N in size, with the field along (x, y, z) = (0.55, 0.00, 0.83), and the shear in a plane that contains the field. The hydrostatic coefficient, which is the polarisation that an equal pressure on all sides gives, is 2.6 pC/N in size. For a field along the polar axis, in whichever sense gives the larger result, the least of the three principal strain coefficients is −0.1 pC/N. That is no further from zero than its error of 0.8 pC/N, so its sign isn't settled.", "For comparison, the crystal was relaxed again and calculated wholly in PBEsol, with a U of 3.5 eV on Fe. Its volume there is 0.8% smaller. Its gap on the k-mesh is then 1.71 eV. That gives a largest longitudinal e of 0.12 C/m² and d of 1.2 pC/N. That relaxation, and any run in PBEsol with phonons or Berry phases, count in this record's times, but not in its values."]}, "run_times": {"this_property": ["r²SCAN+U finite-difference Γ-point phonons with their ground state (64 atoms, 24 k-points, spin-polarised): 32 min on 16 vCPUs (AMD EPYC).", "r²SCAN+U single point with Berry-phase polarisation, 56 runs (64 atoms, spin-polarised): from 30 s to 7.5 min (both of those: 45 k-points) on 16 vCPUs, summing to 2.4 h.", "HSE06 single point (64 atoms, 8 k-points, spin-polarised): 3.9 min on 16 vCPUs (Intel Xeon).", "HSE06 DFPT permittivity and Born charges with their ground state (64 atoms, 8 k-points, further k-points of its own for the field's response, spin-polarised): 42 min on 32 vCPUs (Intel Xeon).", "PBEsol+U single point, 2 runs (64 atoms, spin-polarised): 12 s (12 k-points) and 29 s (54 k-points) on 16 vCPUs (AMD EPYC).", "PBEsol+U relaxation (64 atoms, 12 k-points, spin-polarised, 8 steps): 33 s on 16 vCPUs (AMD EPYC).", "PBEsol+U single point with band energies, 2 runs (64 atoms, 54 k-points, spin-polarised): 56 s (bands at 11 k-points) and 3.6 min (bands at 47 k-points) on 16 vCPUs.", "PBEsol+U DFPT Γ-point phonons, permittivity and Born charges with their ground state (64 atoms, 24 k-points, 96-point k-mesh for the field's response in a reduced basis, spin-polarised): 7.4 h on 32 vCPUs (Intel Xeon).", "PBEsol+U single point with Berry-phase polarisation, 7 runs (64 atoms, 60 k-points, spin-polarised): 57 to 88 s each on 16 vCPUs (Intel Xeon), summing to 8.7 min.", "Together these used 310 vCPU-hours."]}}